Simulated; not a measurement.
{"title": "On δ-ZnCl₂(100), one Zn atom takes 1 THF", "sort": "ligand addition", "process": "A model of a step in thermal atomic layer etching. Materials and reagents are varied systematically, so this pair needn't be a known or workable etch.", "surface": "δ-ZnCl₂(100). The reacting atom is one of the top Zn atoms, chosen for its low coordination. It starts with 4 Cl as neighbours, of which no Cl is terminal.", "notation": "Each energy is that of its equation's right side less the left, so it's negative where energy is released. What isn't in square brackets is a gas. THF is tetrahydrofuran.", "series": [{"series": "On chlorides, heavier halides and chlorinated surfaces, a metal atom takes 1 THF", "what_changes": "the surface", "here": "δ-ZnCl₂(100)"}, {"series": "On δ-ZnCl₂(100), one Zn atom takes 1 of a neutral base", "what_changes": "the ligand", "here": "THF"}, {"series": "On δ-ZnCl₂(100), one Zn atom takes one THF after another", "what_changes": "their number", "here": 1}], "method": {"slab": "The slab was cut from the crystal, at r²SCAN+rVV10's lattice, as a stoichiometric and nonpolar one whose ending the learned potential PET-MAD chose. Both its sides were relaxed in r²SCAN+rVV10 before its lowest atoms were held. For this record DFT relaxed all but the 25 held atoms of the slab's 72 (Zn₂₄Cl₄₈), in a periodic cell of 14.26 by 14.26 Å at 64° (1.82 nm²) that is 30 Å high.", "dft": "Plane-wave PAW DFT in our DFT code, with a cutoff of 570 eV (around which the plane waves fade out), the Γ point alone, Gaussian smearing of 0.02 eV and a dipole correction. Each gas is one molecule in a box, at the same cutoff. Structures were converged on r²SCAN+rVV10's own forces, to 0.03 eV/Å unless a doubt says otherwise, by our optimiser, in which a learned potential only chooses the next point. Each energy is then a single point with a search for lower electronic states, magnetic ones included. The values in HSE06-D3(BJ), rev-vdW-DF2, RPBE and ωB97M-V are such single points on r²SCAN+rVV10's structures, and not those methods' own minima or saddles. RPBE has no dispersion term, so can put a state that dispersion binds, as it does a large adsorbed molecule, far too high.", "search": "Each changed surface was searched with the potential PET-MAD-S 1.6, learned from r²SCAN without spin, with D3(BJ) added, in 144 to 960 relaxations from random starts, short hot dynamics, ligands placed anew and hops of anions. Only forms in which every ligand is whole and bonded to the reacting atom, and no other metal atom has moved by over 1.6 Å, were counted. Those counts include a deeper search, from new starts and with more moves of anions, for the surface without its Zn atom and 2 Cl. The vacancy was also searched without the limit on moves. Molecules' shapes and spins were searched with the learned potential OrbMol-v2. DFT relaxed the lowest one or few of each, and its own lowest is given. A lower form may exist.", "crystal": "The bulk crystal is ZnCl₂ in the space group Pna2_1, relaxed in r²SCAN+rVV10, with a 4×3×4 mesh of k-points."}, "known_errors": ["This sort of step hasn't been checked against measurements on surfaces.", "A search with twice the effort and another seed led DFT to a form of one of the changed surfaces over 0.1 eV lower in 11 of 46 repeated cases (by up to 1.33 eV). Those repeats were made without any deeper search. On halides, slabs with 1.5 to 2.1 times the atoms changed 12 cases' energies by 0.076 eV on average (2.1% of their mean size), and by at most 0.22. VASP, on the same structures and where it found the same total moments, changed 26 cases' energies by 0.035 eV on average (1.3% of their mean size), and by at most 0.18. A finer k-mesh changed 24 cases' energies by 0.007 eV on average (0.2% of their mean size), and by at most 0.08.", "With two or more ligands on the atom, one search alone can miss a far lower form. ", "Molecules and crystals passed our check of the changes between like cases, against measured or tabulated enthalpies, which include the vibrations that these energies lack. r²SCAN+rVV10's mean errors, with their shares of the enthalpies' mean size, were 0.17 eV (5%) for 19 sublimations of halides, 0.10 eV (9%) for 13 gaseous dimers and adducts, 0.31 eV (33%) for 9 gas reactions that each exchange two to four F for Cl (half of it from InF₃ alone) and 0.33 eV (35%) for 4 reactions that form gaseous acetylacetonates. In the first two groups its values mostly lie above the enthalpies. On r²SCAN+rVV10's structures the four shares were 4, 8, 50 and 52% in HSE06-D3(BJ); 11, 10, 39 and 46% in rev-vdW-DF2; 43, 42, 41 and 53% in RPBE; 4, 5, 35 and 24% in ωB97M-V.", "Energies are electronic ones, extrapolated to no smearing, with no zero-point, thermal or entropy terms and no spin–orbit coupling. They hold for this slab and coverage, and the slab's size wasn't varied for this case.", "These are differences between minima. No barrier was calculated, nor any decomposition of the ligands, and each gas is the one written molecule, though some would condense or form larger ones."], "values": [{"quantity": "energy to take up the last ligand", "definition": "[the starting surface] + THF → [the surface with 1 THF on its Zn atom]", "eV": {"r²SCAN+rVV10": -0.71, "HSE06-D3(BJ)": -0.64, "rev-vdW-DF2": -0.59, "RPBE": 0.18, "ωB97M-V": -0.76}, "agreement": "The 4 methods with dispersion agree on the sign, and span 0.17 eV, or 24% of r²SCAN+rVV10's value. RPBE, without dispersion, has the opposite sign to r²SCAN+rVV10."}, {"quantity": "energy for the atom to leave with its ligands", "definition": "[the surface with 1 THF on its Zn atom] → [the surface without its Zn atom and 2 Cl] + ZnCl₂(THF)", "eV": {"r²SCAN+rVV10": 2.44, "HSE06-D3(BJ)": 2.48, "rev-vdW-DF2": 2.12, "RPBE": 0.63, "ωB97M-V": 2.45}, "agreement": "The 4 methods with dispersion agree on the sign, and span 0.36 eV, or 15% of r²SCAN+rVV10's value. RPBE, without dispersion, has the same sign as r²SCAN+rVV10."}, {"quantity": "energy for the atom to leave as its plain halide", "definition": "[the starting surface] → [the surface without its Zn atom and 2 Cl] + ZnCl₂", "eV": {"r²SCAN+rVV10": 2.59, "HSE06-D3(BJ)": 2.62, "rev-vdW-DF2": 2.22, "RPBE": 1.17, "ωB97M-V": 2.52}, "agreement": "The 4 methods with dispersion agree on the sign, and span 0.40 eV, or 15% of r²SCAN+rVV10's value. RPBE, without dispersion, has the same sign as r²SCAN+rVV10."}, {"quantity": "energy of the whole removal from this site", "definition": "[the starting surface] + THF → [the surface without its Zn atom and 2 Cl] + ZnCl₂(THF)", "eV": {"r²SCAN+rVV10": 1.72, "HSE06-D3(BJ)": 1.83, "rev-vdW-DF2": 1.53, "RPBE": 0.81, "ωB97M-V": 1.69}, "agreement": "The 4 methods with dispersion agree on the sign, and span 0.30 eV, or 17% of r²SCAN+rVV10's value. RPBE, without dispersion, has the same sign as r²SCAN+rVV10."}, {"quantity": "energy of the vacancy's healing", "definition": "[the surface without its Zn atom and 2 Cl] → [the surface without its Zn atom and 2 Cl, with its other metal atoms free to change sites]", "eV": {"r²SCAN+rVV10": -0.78, "HSE06-D3(BJ)": -0.8, "rev-vdW-DF2": -0.72, "RPBE": -0.49, "ωB97M-V": -0.75}, "agreement": "The 4 methods with dispersion agree on the sign, and span 0.08 eV, or 10% of r²SCAN+rVV10's value. RPBE, without dispersion, has the same sign as r²SCAN+rVV10."}, {"quantity": "energy of the whole removal from the bulk crystal", "definition": "[one Zn atom's share of the bulk crystal] + THF → ZnCl₂(THF)", "eV": {"r²SCAN+rVV10": 0.75, "HSE06-D3(BJ)": 0.83, "rev-vdW-DF2": 0.61, "RPBE": 0.08, "ωB97M-V": 0.73}, "agreement": "The 4 methods with dispersion agree on the sign, and span 0.22 eV, or 29% of r²SCAN+rVV10's value. RPBE, without dispersion, has the same sign as r²SCAN+rVV10."}], "notes": ["The energies of leaving and removal are to the vacancy at the atom's own site. Adding the energy of healing gives them once its neighbours have moved."], "states": {"about": "All of these are r²SCAN+rVV10's, unless a key names another method. An atom's number is its place in the cell, and a bonded neighbour is any atom within about 1.3 times the sum of the covalent radii. A slab's gap and edges are those of the whole thin slab at its k-points, surface states and underside included, so they aren't the material's own. Where a molecule has no bound empty level, its LUMO is a state of its box. The dipole is the whole cell's, and is positive where its positive end is on top. Numbers differ from state to state. Positions are those of the reacting atom, its ligands and their bonded neighbours, or of the atoms around a vacancy, with the vacuum along +z.", "each": [{"state": "the starting surface", "formula": "Zn₂₄Cl₄₈", "bonded_neighbours_Å": {"Zn21": "Cl45 2.27, Cl48 2.27, Cl63 2.29, Cl62 2.31"}, "bonds_that_tie_it_to_the_surface_Å": {"Zn21": [2.27, 2.27, 2.29, 2.31]}, "bader_charges_e": {"Zn21": 1.19}, "gap_eV": {"r²SCAN+rVV10": 3.82, "HSE06-D3(BJ)": 4.74}, "band_edges_from_the_vacuum_eV": {"r²SCAN+rVV10": {"highest_filled": -7.2, "lowest_empty": -3.38}, "HSE06-D3(BJ)": {"highest_filled": -7.83, "lowest_empty": -3.09}}, "dipole_e_Å": 0.49, "positions_Å": "Zn21 11.65 11.70 14.50; Cl45 13.78 12.43 14.23; Cl48 10.77 11.55 12.42; Cl62 10.35 13.33 15.52; Cl63 11.75 9.76 15.71"}, {"state": "the surface with 1 THF on its Zn atom", "formula": "Zn₂₄C₄H₈OCl₄₈", "other_starts_relaxed_by_dft_lie_higher_by_eV": [0.01, 0.07], "bonded_neighbours_Å": {"Zn21": "O73 2.15, Cl45 2.33, Cl63 2.35, Cl62 2.35, Cl48 2.45"}, "bonds_that_tie_it_to_the_surface_Å": {"Zn21": [2.33, 2.35, 2.35, 2.45]}, "ligands'_bonds_to_metal_atoms_Å": ["THF: O73–Zn21 2.15"], "rise_from_its_starting_place_Å": 0.55, "bader_charges_e": {"Zn21": 1.26, "O73": -1.09, "sum over the ligands": 0.05}, "gap_eV": {"r²SCAN+rVV10": 3.82, "HSE06-D3(BJ)": 4.74}, "band_edges_from_the_vacuum_eV": {"r²SCAN+rVV10": {"highest_filled": -6.62, "lowest_empty": -2.8}, "HSE06-D3(BJ)": {"highest_filled": -7.26, "lowest_empty": -2.51}}, "dipole_e_Å": 1.07, "positions_Å": "Zn21 11.81 11.86 15.05; Cl45 13.86 12.42 14.11; Cl48 10.87 11.68 12.80; Cl62 10.19 13.44 15.69; Cl63 11.59 9.61 15.72; O73 12.71 12.14 16.98; C74 13.85 11.30 17.34; C75 14.71 12.14 18.27; C76 14.40 13.56 17.82; C77 12.92 13.48 17.54; H78 14.38 11.04 16.43; H79 13.46 10.39 17.80; H80 14.41 12.00 19.31; H81 15.77 11.88 18.19; H82 14.94 13.80 16.90; H83 14.64 14.32 18.57; H84 12.31 13.55 18.45; H85 12.56 14.20 16.81"}, {"state": "THF", "formula": "C₄H₈O", "bader_charges_e": {"O1": -1.09}}, {"state": "the surface without its Zn atom and 2 Cl", "formula": "Zn₂₃Cl₄₆", "other_starts_relaxed_by_dft_lie_higher_by_eV": [0.04, 0.05, 0.1, 0.15, 0.31], "bonded_neighbours_Å": {"Cl47": "Zn15 2.44, Zn20 2.44, Zn19 2.46", "Cl44": "Zn15 2.26, Zn16 2.30", "Zn15": "Cl40 2.25, Cl41 2.26, Cl44 2.26, Cl47 2.44", "Zn19": "Cl57 2.24, Cl51 2.25, Cl55 2.25, Cl47 2.46", "Zn16": "Cl39 2.25, Cl60 2.26, Cl44 2.30, Cl59 2.32", "Zn11": "Cl38 2.26, Cl45 2.29, Cl58 2.29, Cl35 2.30", "Cl60": "Zn16 2.26, Zn9 2.28", "Zn9": "Cl33 2.26, Cl60 2.28, Cl42 2.30, Cl56 2.31"}, "gap_eV": {"r²SCAN+rVV10": 3.77, "HSE06-D3(BJ)": 4.7}, "dipole_e_Å": 0.41, "positions_Å": "Zn9 18.07 11.44 13.93; Zn11 4.97 19.63 13.51; Zn15 12.40 14.30 13.36; Zn16 15.79 14.43 14.36; Zn19 8.75 14.84 13.84; Cl44 13.97 13.02 14.37; Cl47 10.38 13.01 13.81; Cl60 17.35 13.09 15.32"}, {"state": "ZnCl₂(THF)", "formula": "ZnC₄H₈OCl₂", "other_starts_relaxed_by_dft_lie_higher_by_eV": [0.11], "bonded_neighbours_Å": {"Zn1": "O4 2.06, Cl3 2.11, Cl2 2.11"}, "bader_charges_e": {"Zn1": 1.17, "Cl2": -0.62, "Cl3": -0.62, "O4": -1.11}, "homo_lumo_gap_eV": {"r²SCAN+rVV10": 6.02, "HSE06-D3(BJ)": 6.81}, "positions_Å": "Zn1 8.25 8.38 8.33; Cl2 9.31 6.57 8.55; Cl3 6.51 9.51 8.66; O4 9.58 9.67 7.42; C5 11.01 9.44 7.45; C6 11.52 10.39 8.52; C7 10.50 11.55 8.52; C8 9.43 11.11 7.52; H9 11.16 8.38 7.65; H10 11.40 9.69 6.46; H11 11.53 9.89 9.49; H12 12.54 10.72 8.31; H13 10.06 11.69 9.51; H14 10.94 12.50 8.22; H15 8.40 11.31 7.82; H16 9.61 11.52 6.52"}, {"state": "ZnCl₂", "formula": "ZnCl₂", "bonded_neighbours_Å": {"Zn1": "Cl3 2.05, Cl2 2.05"}, "bader_charges_e": {"Zn1": 1.09, "Cl3": -0.55}}, {"state": "the surface without its Zn atom and 2 Cl, with its other metal atoms free to change sites", "formula": "Zn₂₃Cl₄₆", "other_starts_relaxed_by_dft_lie_higher_by_eV": [0.44, 0.49], "bonded_neighbours_Å": {"Zn15": "Cl60 2.26, Cl59 2.27, Cl39 2.27, Cl40 2.28", "Cl60": "Zn20 2.25, Zn15 2.26", "Cl59": "Zn15 2.27, Zn19 2.27", "Zn20": "Cl60 2.25, Cl47 2.27, Cl49 2.27, Cl46 2.28", "Zn11": "Cl43 2.25, Cl45 2.27, Cl52 2.28, Cl56 2.31", "Cl45": "Zn10 2.27, Zn11 2.27", "Zn14": "Cl48 2.27, Cl38 2.28, Cl61 2.30, Cl58 2.31", "Zn10": "Cl51 2.25, Cl32 2.26, Cl45 2.27, Cl33 2.27"}, "gap_eV": {"r²SCAN+rVV10": 3.81, "HSE06-D3(BJ)": 4.74}, "dipole_e_Å": 0.57}]}, "run_times": ["r²SCAN+rVV10 relaxation in our DFT code, with the learned potential PET-MAD choosing the steps, 14 runs (69 to 85 atoms): 26 to 132 s each on 16 vCPUs (AMD EPYC, Intel Xeon).", "r²SCAN+rVV10 single point in our DFT code, with a search for lower electronic states, 14 runs (69 to 85 atoms): 45 to 378 s each on 16 vCPUs (AMD EPYC, AMD EPYC 9755, Intel Xeon, Intel Xeon 6975P-C).", "search for low forms with the learned potential PET-MAD and D3(BJ), 5 runs (69 to 85 atoms): 600 to 3,080 s each on 16 vCPUs (AMD EPYC, Intel Xeon).", "search for low forms with the learned potential PET-MAD and D3(BJ) (72 atoms): 1,075 s on 32 vCPUs (AMD EPYC).", "rev-vdW-DF2 single point in our DFT code, with a search for lower electronic states, 4 runs (69 to 85 atoms): 39 to 82 s each on 16 vCPUs (AMD EPYC, Intel Xeon).", "RPBE single point in our DFT code, with a search for lower electronic states, 4 runs (69 to 85 atoms): 20 to 151 s each on 16 vCPUs (AMD EPYC, Intel Xeon).", "HSE06-D3(BJ) single point in our DFT code, with a search for lower electronic states, 2 runs (72 to 85 atoms): 16 s each on one H100.", "ωB97M-V single point in our DFT code, with a search for lower electronic states, 2 runs (69 to 72 atoms): 34 to 36 s each on one H200.", "ωB97M-V single point in our DFT code, with a search for lower electronic states (85 atoms): 46 s on one H100.", "search for a molecule's low forms with the learned potential OrbMol-v2, 3 runs (3 to 16 atoms): 17 to 50 s each on 8 vCPUs (AMD EPYC).", "r²SCAN+rVV10 relaxation of a molecule in our DFT code, with the learned potential OrbMol-v2 choosing the steps, 4 runs (3 to 16 atoms): 16 to 65 s each on 16 vCPUs (AMD EPYC, Intel Xeon).", "r²SCAN+rVV10 single point of a molecule in our DFT code, with a search for lower electronic states, 2 runs (3 to 13 atoms): 41 s each on 8 vCPUs (AMD EPYC).", "rev-vdW-DF2 single point of a molecule in our DFT code, with a search for lower electronic states, 2 runs (3 to 13 atoms): 23 to 26 s each on 8 vCPUs (AMD EPYC).", "RPBE single point of a molecule in our DFT code, with a search for lower electronic states, 2 runs (3 to 13 atoms): 10 to 13 s each on 8 vCPUs (AMD EPYC).", "HSE06-D3(BJ) single point of a molecule in our DFT code, with a search for lower electronic states, 2 runs (3 to 13 atoms): 24 to 38 s each on 8 vCPUs (AMD EPYC).", "a run of our DFT code that needed more memory (13 atoms): 41 s on 8 vCPUs (AMD EPYC).", "ωB97M-V single point of a molecule in our DFT code, with a search for lower electronic states (13 atoms): 18 s on one H200.", "HSE06-D3(BJ) single point in our DFT code, with a search for lower electronic states (69 atoms): 200 s on 16 vCPUs (AMD EPYC).", "ωB97M-V single point in our DFT code, with a search for lower electronic states (69 atoms): 724 s on 16 vCPUs (AMD EPYC).", "r²SCAN+rVV10 single point of a molecule in our DFT code, with a search for lower electronic states, 2 runs (16 atoms): 44 to 86 s each on 16 vCPUs (AMD EPYC, Intel Xeon).", "rev-vdW-DF2 single point of a molecule in our DFT code, with a search for lower electronic states (16 atoms): 35 s on 16 vCPUs (Intel Xeon).", "RPBE single point of a molecule in our DFT code, with a search for lower electronic states (16 atoms): 25 s on 16 vCPUs (Intel Xeon).", "HSE06-D3(BJ) single point of a molecule in our DFT code, with a search for lower electronic states (16 atoms): 164 s on 16 vCPUs (Intel Xeon).", "ωB97M-V single point of a molecule in our DFT code, with a search for lower electronic states (16 atoms): 181 s on 16 vCPUs (AMD EPYC).", "ωB97M-V single point of a molecule in our DFT code, with a search for lower electronic states (3 atoms): 72 s on 8 vCPUs (AMD EPYC).", "HSE06-D3(BJ) single point in our DFT code, with a search for lower electronic states (69 atoms): 14 s on one H200.", "r²SCAN+rVV10 single point of the bulk crystal in our DFT code, with a search for lower electronic states (12 atoms): 8 s on 16 vCPUs (AMD EPYC).", "rev-vdW-DF2 single point of the bulk crystal in our DFT code, with a search for lower electronic states (12 atoms): 7 s on 16 vCPUs (AMD EPYC).", "RPBE single point of the bulk crystal in our DFT code, with a search for lower electronic states (12 atoms): 6 s on 16 vCPUs (AMD EPYC).", "HSE06-D3(BJ) single point of the bulk crystal in our DFT code, with a search for lower electronic states (12 atoms): 15 s on one H200.", "ωB97M-V single point of the bulk crystal in our DFT code, with a search for lower electronic states (12 atoms): 20 s on one H200."]}